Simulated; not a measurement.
{"formula": "Sr2Al2O5", "space_group": "Ima2", "property": "piezoelectric response", "method": {"name": "r²SCAN, from the Berry phases and stresses of strained cells, the Born charges and the vibrations at Γ, at 0 K", "program": "dft", "known_error": "In our tests of r²SCAN on three crystals like wurtzite, d₃₃ was 2 to 20% from the measured one, and a soft crystal's coefficients, or those whose electrons' and atoms' parts largely cancel, can be much further off."}, "notes": ["The coefficients are the independent ones of one domain, in Voigt's notation, with x along a and y in the plane of a and b. e is for a held strain, and d for a free crystal.", "The remaining notes are on the crystal's structure and ground state.", "The gap in r²SCAN is typically 20 to 30% too narrow, by our tests."], "structure": {"cell": {"a": 14.867, "b": 5.547, "c": 5.423}, "sites": [["Sr", "8c", 0.1116, 0.0122, 0], ["Al", "4a", 0, 0, 0.4963], ["Al", "4b", 0.25, 0.572, 0.0237], ["O", "4b", 0.25, 0.6739, 0.33], ["O", "8c", 0.0072, 0.7478, 0.2474], ["O", "8c", 0.1414, 0.0489, 0.4858]], "relaxed_in": "r²SCAN", "starting_structure": "a calculated one from the Alexandria database"}, "values": {"largest_longitudinal_e_C_per_m2": 0.99, "largest_longitudinal_d_pC_per_N": 6.6, "largest_shear_d_pC_per_N": 12.3, "size_of_hydrostatic_d_pC_per_N": 1.5, "largest_longitudinal_g_mV_m_per_N": 38.5, "largest_thickness_coupling_k2_percent": 2.7, "largest_shear_thickness_coupling_k2_percent": 6.8, "largest_clamped_film_e31f_C_per_m2": 1.23, "largest_harvesting_figure_GPa": 9.0, "e_C_per_m2": {"e15": -1.1, "e24": -0.08, "e31": -0.5, "e32": -0.18, "e33": 0.25}, "d_pC_per_N": {"d15": -12.3, "d24": -1.4, "d31": -6.3, "d32": 1.6, "d33": 3.2}, "elastic_constants_GPa": {"C11": 168, "C12": 120, "C13": 114, "C22": 249, "C23": 53.3, "C33": 278, "C44": 57.7, "C55": 89.0, "C66": 66.4}}, "ground_state": {"method": "r²SCAN", "program": "dft", "energy_above_hull_meV_per_atom": 52, "magnetic_order": "none"}, "notes_on_the_results": {"notes": ["The longitudinal e is largest in size along (x, y, z) = (0.83, 0.00, 0.55), at −0.99 C/m². Of that, +0.07 comes from the electrons with the atoms held, and −1.06 from the atoms' shifts, to which the vibration at 124 cm⁻¹ (62% Sr, 23% Al and 15% O, by kinetic energy) gives −0.82.", "A plate's most nearly longitudinal thickness vibration has a coupling k² of up to 2.7%, with the plate's normal along (x, y, z) = (0.89, 0.00, 0.45). Along it, the static permittivity with the cell held is 19.2, and the stiffness against stretching is 212 GPa. A shear thickness vibration's k² is up to 6.8%, with the normal along a. Its motion is along (x, y, z) = (0.00, 0.00, 1.00), with an e of 1.10 C/m² in size and a stiffness at zero field of 89.0 GPa. The static permittivity along that normal is 20.9.", "In a film that its substrate holds in the plane, the transverse coefficient e₃₁,f, which is the charge on its faces for a stretch in the plane, is up to 1.23 C/m² in size, with the film's normal along (x, y, z) = (0.85, 0.00, 0.52). With that normal, e₃₁,f is +1.23 C/m² for a stretch along (x, y, z) = (−0.52, 0.00, 0.85), against +0.28 for one across that. Of the +1.23, −0.12 comes from the electrons with the atoms held, and +1.35 from the atoms' shifts, to which the vibration at 124 cm⁻¹ (62% Sr, 23% Al and 15% O, by kinetic energy) gives +1.10. The harvesting figure e₃₁,f²/ε is up to 9.0 GPa, with the normal along (x, y, z) = (0.85, 0.00, 0.53), where the film's relative permittivity is 19.0.", "In size, the largest longitudinal d is 6.6 pC/N, along (x, y, z) = (0.85, 0.00, 0.53). The largest voltage coefficient g of a plate with electrodes on its faces, which is d over the free crystal's permittivity, both along its normal, is 38.5 mV m/N, along (x, y, z) = (0.81, 0.00, 0.58). The largest shear coefficient of any cut is 12.3 pC/N in size, with the field along a, and the shear in a plane that contains the field. The hydrostatic coefficient, which is the polarisation that an equal pressure on all sides gives, is 1.5 pC/N in size. For a field along the polar axis, in whichever sense gives the larger result, the least of the three principal strain coefficients is −3.2 pC/N."]}, "run_times": {"this_property": ["r²SCAN DFPT Γ-point phonons, permittivity and Born charges with their ground state (18 atoms, 36 k-points, further k-points of its own for the field's response): 77 s on 4 vCPUs (AMD EPYC).", "r²SCAN single point with Berry-phase polarisation, 7 runs (18 atoms, 5×5×5 k-mesh): 43 to 60 s each on 4 vCPUs (AMD EPYC), summing to 5.8 min.", "Together these used 28 vCPU-minutes."]}}